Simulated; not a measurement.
{"formula": "Sr2LaPaAs4", "space_group": "P2/m", "property": "electric field gradients and quadrupole couplings", "method": {"name": "r²SCAN+rVV10", "program": "dft", "known_error": "In our tests on 74 crystals, 83 quadrupole couplings of various elements lay typically 10% from the measured ones, and within 25% four times in five, though small ones can be far off."}, "notes": ["The gradients are for atoms at rest. Vzz is the tensor's principal value of largest size. A coupling is the size of eQVzz/h, for the isotope's tabulated quadrupole moment Q (Stone, IAEA, INDC(NDS)-0833, 2021). A site's number counts its element's sites in the structure's order.", "Spin–orbit coupling is left out, which can move the gradients at and beside Pa. In our tests it moved some heavy elements' by next to nothing, and Bi's in Bi₂Se₃ by over half.", "The remaining notes are on the crystal's structure and ground state.", "Few compounds of Pa have been made, so a missing competing phase is likelier than usual."], "caution": "Some of these results are doubtful; see the notes after them.", "values": {"sites": {"Sr1": {"Vzz_1e21_V_per_m2": -1.37, "asymmetry": 0.9, "isotope": "87Sr", "quadrupole_coupling_size_MHz": 10.1, "highest_NQR_line_MHz": 1.57}, "Sr2": {"Vzz_1e21_V_per_m2": -2.02, "asymmetry": 0.73, "isotope": "87Sr", "quadrupole_coupling_size_MHz": 14.9, "highest_NQR_line_MHz": 2.38}, "La": {"Vzz_1e21_V_per_m2": 4.52, "asymmetry": 0.52, "isotope": "139La", "quadrupole_coupling_size_MHz": 22.5, "highest_NQR_line_MHz": 4.69}, "Pa": {"Vzz_1e21_V_per_m2": null}, "As1": {"Vzz_1e21_V_per_m2": 1.46, "asymmetry": 0.27, "Vzz_axis": "at 59° to its shortest bond (to Pa)", "isotope": "75As", "quadrupole_coupling_size_MHz": 11.0, "highest_NQR_line_MHz": 5.55}, "As2": {"Vzz_1e21_V_per_m2": 1.77, "asymmetry": 0.77, "Vzz_axis": "at 49° to its shortest bond (to Pa)", "isotope": "75As", "quadrupole_coupling_size_MHz": 13.3, "highest_NQR_line_MHz": 7.28}}}, "structure": {"cell": {"a": 7.496, "b": 4.331, "c": 7.526, "beta": 109.23}, "sites": [["Sr", "1a", 0, 0, 0], ["Sr", "1e", 0.5, 0.5, 0], ["La", "1f", 0, 0.5, 0.5], ["Pa", "1g", 0.5, 0, 0.5], ["As", "2m", 0.2614, 0, 0.7252], ["As", "2n", 0.2749, 0.5, 0.2801]], "relaxed_in": "r²SCAN+rVV10", "starting_structure": "a calculated one from the Alexandria database"}, "ground_state": {"method": "r²SCAN+rVV10", "program": "dft", "energy_above_hull_meV_per_atom": 17, "magnetic_order": "none"}, "notes_on_the_results": {"notes": ["In 10²¹ V/m², Vzz comes out as +13.5 (asymmetry 0.73) at Pa. That isn't given as a value, since the f shell may be partly filled, and this calculation can't be relied on for which of its orbitals are filled.", "By Löwdin's projections, As1's p orbital along the axis of Vzz holds 1.29 electrons, and the two across it 1.30 each on average; As2's p orbital along the axis of Vzz holds 1.27 electrons, and the two across it 1.28 each on average. These counts move charge from anions to cations, so they compare only between sites with like neighbours, and to about 0.03 electron. In our tests an imbalance of under 0.2 electron followed the gradient poorly.", "Where the asymmetry is near 1, Vzz's sign and axis say little.", "The remaining notes are on the crystal's structure and ground state.", "At its size, the gap in r²SCAN+rVV10 is typically 20 to 40% too narrow, by our tests, and can be under half the real one."]}, "run_times": {"this_property": ["r²SCAN+rVV10 single point with electric field gradients (8 atoms, 168 k-points): 37 s on 4 vCPUs (Intel Xeon).", "r²SCAN+rVV10 single point (8 atoms, 168 k-points): 46 s on 4 vCPUs (Intel Xeon).", "Together these used 5.5 vCPU-minutes."]}}